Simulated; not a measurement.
{"formula": "LiBa2GaS4", "space_group": "P2_1/m", "property": "dielectric response", "method": {"name": "r²SCAN perturbation theory for the field, and r²SCAN+rVV10 finite displacements for the vibrations, at 0 K", "program": "dft", "known_error": "In our tests against measurements, in r²SCAN, electronic permittivities of main-group and closed-shell compounds were typically 4% too high (65 crystals)."}, "notes": ["The indices and the reflectance, at normal incidence, hold well below the gap and above the vibrations, and the polarisability is by Clausius and Mossotti's relation. A single permittivity is a mean over directions, and the single index and the reflectance follow from the mean electronic permittivity. The principal indices are listed lowest first, and the birefringence is their spread.", "Tensors have x along a and y in the plane of a and b, and a Born tensor is that of the atom at its site's listed position, with a row for each direction of the field. An element's sites are numbered in the structure's order.", "The listed frequencies are harmonic, at Γ and transverse, with each degenerate set given once. Stability away from Γ wasn't calculated.", "The remaining notes are on the crystal's structure and ground state.", "The gap in r²SCAN+rVV10 is typically 20 to 30% too narrow, by our tests."], "caution": "Some of these results are doubtful; see the notes after them.", "structure": {"cell": {"a": 7.211, "b": 6.952, "c": 8.226, "beta": 106.59}, "sites": [["Li", "2e", 0.2213, 0.25, 0.3055], ["Ba", "2e", 0.745, 0.25, 0.4367], ["Ba", "2e", 0.7599, 0.25, 0.9398], ["Ga", "2e", 0.2234, 0.25, 0.8042], ["S", "2e", 0.3957, 0.25, 0.0847], ["S", "2e", 0.4018, 0.25, 0.6132], ["S", "4f", 0.0116, 0.0011, 0.7471]], "relaxed_in": "r²SCAN+rVV10", "starting_structure": "a calculated one from the Open Quantum Materials Database"}, "values": {"static_permittivity": null, "electronic_permittivity": 4.68, "ionic_permittivity": null, "refractive_index": 2.16, "principal_refractive_indices": [2.148, 2.168, 2.177], "birefringence": 0.029, "reflectance_below_the_gap": 0.135, "electronic_polarisability_Å3_per_formula_unit": 26.0, "static_permittivity_tensor": null, "electronic_permittivity_tensor": [[4.7, 0, -0.01], [0, 4.62, 0], [-0.01, 0, 4.74]], "born_charges_e": [{"site": "Li", "mean": 1.16, "tensor": [[1.14, 0, -0.03], [0, 1.16, 0], [-0.04, 0, 1.18]]}, {"site": "Ba1", "mean": 2.74, "tensor": [[2.65, 0, 0.17], [0, 2.57, 0], [0, 0, 2.98]]}, {"site": "Ba2", "mean": 2.55, "tensor": [[2.83, 0, -0.14], [0, 2.45, 0], [0.03, 0, 2.37]]}, {"site": "Ga", "mean": 2.46, "tensor": [[2.49, 0, -0.01], [0, 2.34, 0], [0.02, 0, 2.56]]}, {"site": "S1", "mean": -2.2, "tensor": [[-2.12, 0, -0.21], [0, -1.67, 0], [-0.26, 0, -2.81]]}, {"site": "S2", "mean": -2.26, "tensor": [[-2.57, 0, 0.44], [0, -1.69, 0], [0.48, 0, -2.51]]}, {"site": "S3", "mean": -2.22, "tensor": [[-2.21, -0.13, -0.11], [-0.26, -2.58, -0.09], [-0.1, -0.04, -1.89]]}], "infrared_active_frequencies_cm-1": [26, 57, 80, 102, 108, 120, 127, 137, 155, 162, 175, 204, 216, 238, 302, 306, 312, 323, 346, 362, 424], "permittivity_that_each_adds": null, "other_optical_frequencies_cm-1": [42, 69, 71, 82, 85, 97, 97, 103, 113, 133, 143, 166, 175, 186, 202, 219, 226, 297, 308, 319, 322, 356, 361, 411], "highest_polar_longitudinal_frequency_cm-1": 448}, "ground_state": {"method": "r²SCAN+rVV10", "program": "dft", "energy_above_hull_meV_per_atom": 0, "magnetic_order": "none"}, "notes_on_the_results": {"notes": ["The static permittivity is too unsure to count as a result. It rests on a polar vibration so soft, at 26 cm⁻¹, that a small error in the forces would change it by more than a fifth. As calculated, the static permittivity would be 59.9 along b, and from 10.2 to 10.6 in the plane of a and c, with a mean of 26.9. The polar vibrations' mean frequency, weighted by what each adds and taken over inverse squares, is only roughly 30 cm⁻¹.", "The lowest optical vibration's kinetic energy is 68% S and 25% Ba, and the highest one's 51% S and 45% Li.", "The structure's symmetry forbids piezoelectricity."]}, "run_times": {"this_property": ["r²SCAN+rVV10 finite-difference Γ-point phonons with their ground state (16 atoms, 40 k-points): 1.7 min on 16 vCPUs (AMD EPYC).", "r²SCAN DFPT permittivity and Born charges with their ground state (16 atoms, 40 k-points, further k-points of its own for the field's response): 49 s on 16 vCPUs (AMD EPYC).", "Together these used 41 vCPU-minutes."]}}